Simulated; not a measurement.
{"material": "amorphous Hf₅₆Sc₃₃Si₁₁ oxynitride with 50% N", "nominal_atomic_percent": {"Hf": 22.69, "N": 29.74, "O": 29.74, "Sc": 13.37, "Si": 4.46}, "how_its_cells_were_made": "The learned potential PET-MAD-S 1.6 cooled 6 melts of about 100 atoms (starting temperature 4400 to 4500 K) at 96 to 290 K/ps, with its pressure corrected to DFT's, to 45% of their starting temperature, and then to 300 K in a few ps. VASP, in r²SCAN+rVV10 without spin, then relaxed each glass's atoms and volume at 0 K. Springs kept the hot anions from pairing. So fast a quench leaves more disorder than a real glass has, and the composition may really crystallise or unmix.", "cell": "Number 5 of 6. One cell's values scatter about the glass's.", "atoms_in_the_cell": {"Hf": 23, "N": 30, "O": 30, "Sc": 14, "Si": 4}, "structure": {"method": "A learned potential's quench, last relaxed in r²SCAN+rVV10 by our DFT code.", "cubic_cell_side_angstrom": 10.753, "positions_angstrom": {"Hf": [[8.15, 0.66, 10.36], [0.14, 9.68, 7.53], [5.64, 3.62, 2.91], [7.2, 4.42, 7.89], [5.3, 3.61, 10.34], [10.0, 3.22, 10.51], [5.17, 9.84, 8.35], [3.05, 8.53, 10.51], [1.48, 8.72, 2.74], [4.09, 4.47, 5.99], [6.83, 6.43, 3.56], [4.9, 6.23, 1.0], [7.25, 0.22, 3.07], [5.03, 6.67, 8.41], [2.87, 8.07, 6.34], [10.6, 5.6, 2.57], [9.83, 1.9, 7.19], [6.29, 1.52, 6.51], [7.94, 5.71, 0.16], [1.97, 0.58, 9.79], [7.12, 9.24, 5.93], [8.92, 4.33, 5.41], [2.83, 6.13, 3.39]], "N": [[1.66, 5.17, 1.65], [1.69, 9.89, 0.97], [0.85, 4.61, 9.72], [5.79, 2.94, 8.26], [0.9, 1.94, 0.01], [10.05, 0.23, 6.12], [4.35, 0.78, 7.47], [3.03, 8.1, 4.24], [8.0, 2.84, 6.48], [9.33, 4.59, 1.25], [3.5, 2.25, 9.83], [1.03, 1.17, 8.02], [0.11, 3.71, 6.67], [4.19, 2.6, 1.88], [8.44, 9.59, 4.3], [0.14, 9.96, 3.44], [8.87, 5.83, 6.72], [9.19, 1.74, 1.01], [5.51, 10.19, 2.22], [3.63, 5.07, 10.52], [7.18, 7.15, 1.67], [5.04, 7.76, 10.42], [6.32, 5.42, 9.5], [6.33, 4.51, 1.15], [4.87, 5.65, 3.21], [6.99, 10.68, 7.43], [10.44, 4.06, 3.98], [3.21, 3.17, 7.2], [9.2, 7.17, 9.79], [2.43, 4.52, 4.69]], "O": [[3.97, 10.37, 10.09], [8.96, 6.73, 3.81], [3.38, 0.4, 4.45], [9.55, 9.94, 9.39], [1.36, 9.39, 9.21], [6.38, 8.03, 7.77], [4.97, 2.97, 4.87], [0.84, 6.87, 3.89], [8.84, 4.51, 9.25], [0.62, 7.56, 7.03], [1.56, 2.16, 2.48], [10.64, 7.71, 1.66], [3.21, 7.42, 1.6], [6.25, 0.17, 4.87], [5.85, 5.4, 6.77], [7.47, 4.47, 3.94], [6.96, 2.13, 2.8], [1.82, 9.76, 6.45], [3.48, 6.21, 7.0], [1.48, 2.11, 5.09], [8.98, 8.66, 6.87], [4.64, 9.16, 6.25], [9.07, 1.93, 9.09], [6.36, 1.66, 10.7], [9.26, 1.27, 3.69], [3.65, 8.32, 8.41], [1.58, 7.08, 10.21], [8.2, 9.93, 1.42], [6.8, 9.8, 9.86], [6.24, 8.0, 4.55]], "Sc": [[9.9, 7.28, 5.64], [8.12, 8.59, 8.75], [8.8, 2.98, 2.62], [9.03, 8.48, 2.63], [4.77, 0.86, 0.86], [3.06, 2.18, 3.74], [1.56, 3.24, 8.31], [0.33, 0.82, 1.79], [10.72, 8.47, 10.5], [4.56, 9.57, 4.18], [10.22, 5.86, 8.44], [6.38, 8.89, 0.85], [2.39, 3.14, 0.9], [2.52, 0.85, 6.31]], "Si": [[1.92, 5.54, 10.7], [0.96, 3.66, 5.12], [9.78, 10.68, 4.5], [4.2, 2.26, 8.26]]}}, "density": {"method": "The volume that VASP's r²SCAN+rVV10 gave after the learned potential's quench.", "known_error": "It was 4% from the measured density (root mean square) in 45 oxide glasses and dense films.", "g_per_cm3": 7.68}, "thermal_conductivity": {"method": "Calculated by the harmonic theory of Allen and Feldman, in r²SCAN+rVV10 without spin, by our plane-wave PAW DFT code. That relaxed the cell's atoms again at its volume, to 0.003 eV/Å, and found its force constants by perturbation theory, at 500 eV and Γ. They were interpolated to 4×4×4 wavevectors, with the long-ranged forces of the Born charges. A mode's diffusivity sums its couplings to the others by the heat flux, and we gave that sum's delta function a Gaussian's standard deviation of 1.2 meV, which is four spacings of the lower half of the modes. The modes have Bose–Einstein statistics, and the structure is frozen at every temperature. Anharmonicity, the long free paths of sound waves, any electrons' heat and a film's interfaces are left out.", "known_error": "It usually reads low, and it failed its check on films. For about 55 bulk oxide glasses at room temperature, it gave a median 0.8 of the measured value, and 0.65 to 1.1 for eight in ten. About a quarter of those were measured as diffusivities, which we multiplied by our own heat capacities. For 19 oxide and nitride films the median was 0.8 too, but that range was 0.5 to 1.6, and it predicted the changes between one laboratory's films no better than assuming none. In–Zn and In–Ga–Zn oxides read 0.45 to 0.75, and no oxide of Hf or Zr could be checked. Other temperatures are nearly unchecked, and the cold values can be much lower still, as Si₃N₄'s was at 100 K.", "at_300_k_w_per_m_k": 0.843, "along_x_y_and_z_at_300_k_w_per_m_k": [0.813, 0.887, 0.828], "by_temperature_w_per_m_k": {"100 K": 0.391, "150 K": 0.554, "200 K": 0.682, "250 K": 0.775, "300 K": 0.843, "400 K": 0.928, "500 K": 0.975, "600 K": 1.0}}, "dielectric_response": {"method": "Perturbation theory in r²SCAN+rVV10 by our DFT code, on a shifted 2×2×2 mesh, with the ions' part from the harmonic modes at Γ. One soft mode can dominate that part in a cell.", "known_error": "These weren't themselves checked against measurements. In 356 oxide cells both constants were a median 2% above those of a method in VASP, whose static constant erred by about 25% against measured oxides. That one was 1.6 to 1.8 times too high for five of nine films with much La or Zr, and only 0.4 to 0.6 of the four highest measured constants, those of Nb₂O₅, SrTa₂O₆, LaLuO₃ and a bismuth borate.", "electronic_dielectric_constant": 5.79, "static_dielectric_constant": 23.8, "mean_born_charges_e": {"Hf": 4.87, "N": -3.21, "O": -2.69, "Sc": 3.66, "Si": 3.48}}, "notes_on_the_results": {"remarks": ["1 of the 6 melts showed Bragg peaks at first, and ended amorphous only when cooled again, faster."]}, "run_times": ["r²SCAN+rVV10 relaxation, perturbation theory with a field and Allen–Feldman sums in our DFT code (101 atoms): 757 s on 16 vCPUs (AMD EPYC)."]}